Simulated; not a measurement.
{"formula": "CdZn2(BO3)2", "space_group": "P1", "property": "band gap", "method": {"name": "HSE06, without phonons or spin–orbit coupling, but for the values that name the coupling", "program": "dft", "known_error": "In our tests on crystals other than halides to which it gave 4 to 6 eV, HSE06 missed 14 measured band gaps by 0.4 eV on average, nearly always too narrow, and 28 edges of absorption by as much, either way."}, "caution": "The crystal's structure or ground state is in some doubt; see the notes after the results.", "structure": {"cell": {"a": 6.121, "b": 6.2, "c": 6.626, "alpha": 80.09, "beta": 81.93, "gamma": 84.8}, "sites": [["Cd", "1a", 0, 0, 0], ["Cd", "1a", 0.2965, 0.3002, 0.2889], ["Zn", "1a", 0.1722, 0.4855, 0.7982], ["Zn", "1a", 0.4791, 0.7947, 0.2081], ["Zn", "1a", 0.6784, 0.5868, 0.7007], ["Zn", "1a", 0.835, 0.094, 0.5127], ["B", "1a", 0.0334, 0.6751, 0.4], ["B", "1a", 0.299, 0.9043, 0.6152], ["B", "1a", 0.5348, 0.1624, 0.8749], ["B", "1a", 0.793, 0.4227, 0.1317], ["O", "1a", 0.0993, 0.0115, 0.6711], ["O", "1a", 0.1122, 0.4877, 0.5173], ["O", "1a", 0.1522, 0.7451, 0.2109], ["O", "1a", 0.326, 0.239, 0.9546], ["O", "1a", 0.3772, 0.7237, 0.7473], ["O", "1a", 0.4189, 0.9751, 0.4283], ["O", "1a", 0.5963, 0.4953, 0.2298], ["O", "1a", 0.6395, 0.9865, 0.985], ["O", "1a", 0.6355, 0.2682, 0.6891], ["O", "1a", 0.8371, 0.7804, 0.4712], ["O", "1a", 0.8674, 0.5161, 0.9315], ["O", "1a", 0.9185, 0.2475, 0.2294]], "relaxed_in": "r²SCAN", "starting_structure": "a calculated one from the Materials Project"}, "values": {"band_gap_eV": 4.08, "gap_type": "direct", "valence_top_at": "Γ", "conduction_bottom_at": "Γ", "least_direct_gap_eV": 4.08, "band_gap_with_spin_orbit_eV": 4.08}, "ground_state": {"method": "r²SCAN", "program": "dft", "energy_above_hull_meV_per_atom": 32, "band_gap_eV": 2.82, "magnetic_order": "none"}, "notes_on_the_results": {"notes": ["Spin–orbit coupling doesn't change the gap in r²SCAN on this structure, and so is taken not to change HSE06's.", "The remaining notes are on the crystal's structure and ground state.", "The crystal's relaxation moved far from the starting structure."]}, "run_times": {"this_property": ["HSE06 single point with band energies (22 atoms, 48 k-points, bands at 4 k-points): 30 s on 16 vCPUs (AMD EPYC).", "r²SCAN+SOC single point with band energies (22 atoms, 48 k-points, with a search for the band edges over many further k-points): 71 s on 16 vCPUs (Intel Xeon).", "Together these used 27 vCPU-minutes.", "Of these, the runs added for a study of the band edges with spin–orbit coupling (methods run: r²SCAN+SOC) used 19 vCPU-minutes.", "A calculation may also rest on runs that weren't added for it."]}}